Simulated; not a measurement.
{"formula": "Ba(PF6)2", "space_group": "P1", "property": "refractive index and optical absorption", "method": {"name": "r²SCAN+rVV10 by independent particles, moved to HSE06's gap, without excitons, local fields, phonons or spin–orbit coupling", "program": "dft", "known_error": "In our tests on 54 crystals with direct gaps over 1.2 eV, it missed the refractive index measured below the gap by 3% on average, while Abbe numbers were about a quarter too high, and absorption near the edge was often only half the measured."}, "notes": ["Local fields would lower the index and the absorption most for light polarised perpendicular to its layers. In our tests on four layered semiconductors, that index less the one within the layers was 0.2 to 0.6 too high, so a large birefringence may be half the real one, and a small one many times too small or of the wrong sign.", "The onsets rest on HSE06's gap, which is too narrow in such halides, and leave out excitons, which lower a real edge and so take back part of that error. In our tests on five, that gap lay from 1.5 eV under the measured edge of absorption to 0.3 above it.", "The remaining notes are on the crystal's structure and ground state.", "The gap of a halide in r²SCAN+rVV10 is typically 25 to 35% too narrow, by our tests."], "caution": "The crystal's structure or ground state is in some doubt; see the notes after the results.", "values": {"refractive_index_at_long_wavelengths": 1.41, "electronic_permittivity": 1.98, "refractive_index_at_589_nm": 1.41, "birefringence_at_long_wavelengths": 0.006, "birefringence_at_589_nm": 0.006, "abbe_number": 130, "onset_of_direct_absorption_at_1_per_μm_eV": 10.73, "onset_above_band_gap_eV": 0.69, "onset_of_direct_absorption_at_10_per_μm_eV": 11.13, "direct_absorption_at_589_nm_per_μm": 0, "efficiency_of_an_ideal_solar_cell_0.5_μm_thick_by_direct_absorption_percent": 0.0}, "structure": {"cell": {"a": 4.882, "b": 5.206, "c": 9.242, "alpha": 76, "beta": 74.51, "gamma": 62.12}, "sites": [["Ba", "1a", 0, 0, 0], ["P", "1a", 0.4974, 0.545, 0.2657], ["P", "1a", 0.8795, 0.6899, 0.7357], ["F", "1a", 0.0377, 0.5253, 0.8971], ["F", "1a", 0.0714, 0.8837, 0.7053], ["F", "1a", 0.1601, 0.4382, 0.6507], ["F", "1a", 0.1211, 0.73, 0.2947], ["F", "1a", 0.4594, 0.4692, 0.1036], ["F", "1a", 0.4799, 0.2525, 0.3504], ["F", "1a", 0.5154, 0.848, 0.1559], ["F", "1a", 0.539, 0.6333, 0.4045], ["F", "1a", 0.5938, 0.9377, 0.8456], ["F", "1a", 0.6796, 0.4954, 0.7939], ["F", "1a", 0.7134, 0.8556, 0.5973], ["F", "1a", 0.8758, 0.3745, 0.2088]], "relaxed_in": "r²SCAN+rVV10", "starting_structure": "a guess, made by putting other elements into another crystal's structure, and relaxing or resizing it with learned potentials"}, "ground_state": {"method": "r²SCAN+rVV10", "program": "dft", "energy_above_hull_meV_per_atom": 0, "magnetic_order": "none"}, "notes_on_the_results": {"notes": ["Every transition is moved up by 1.56 eV, which makes the least direct gap 10.07 eV, as in HSE06. The band gap in HSE06 is 10.04 eV, and without phonons nothing is absorbed between the two.", "The transition across r²SCAN+rVV10's least direct gap, at Γ, is forbidden or nearly so: its Kane energy 2|p|²/m is under 0.01 eV. The first transition at that point whose mean Kane energy is 1 eV or more lies 0.68 eV higher.", "Direct absorption that is under 1 per μm, but can still matter in a thick piece, begins at the least direct gap of 10.07 eV.", "Some polarisation reaches 1 per μm at 10.57 eV, and at 10.90 eV all of them do, a spread of 0.33 eV. The first polarisation lies at 13° from c and the last nearly perpendicular to the ac plane, 81° apart.", "Up to 17 eV, the mean ε₂, smoothed, has peaks of 1.9 at 12.9 eV and 1.2 at 15.1 eV.", "The remaining notes are on the crystal's structure and ground state.", "Learned potentials relaxed some other structures of this formula and put them higher, and DFT didn't calculate them, so one may still be lower."]}, "run_times": {"this_property": ["HSE06 single point with band energies (15 atoms, 24 k-points, bands at 4 k-points): 22 s on 16 vCPUs (AMD EPYC).", "r²SCAN+rVV10 single point with independent-particle optics, 2 runs (15 atoms, 96 k-points): 20 s (1 k-point for the optics, 44 empty bands) and 2.4 min (61 empty bands) on 16 vCPUs (AMD EPYC).", "Together these used 50 vCPU-minutes."]}}